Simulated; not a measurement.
{"formula": "BaNi2P2", "space_group": "I4/mmm", "property": "optical response and colour of a metal", "method": {"name": "r²SCAN", "program": "dft", "known_error": "In our tests on 21 metals, its reflectance near 633 nm missed the measured one by 4 percentage points in the median, but by 19 to 28 in copper, TiN and AuAl₂, and in an earlier test by 38 in VN."}, "notes": ["The spectrum is that of independent particles, without local fields or spin–orbit coupling. The free electrons' damping isn't calculated, but taken as 0.1 eV. The transitions between bands are smeared by 0.1 eV, and their lifetimes, which would smooth peaks and dips, are left out.", "A reflectance is a flat surface's at normal incidence, and the colour is that of its mirror reflection in daylight. They and ε are means over polarisations. The film is free-standing and has that mean ε, and the sunlight is AM1.5G. The sphere is far smaller than the wavelength, and a value for a range is a mean over photon energy. The dip is the lowest clear local minimum from 390 to 750 nm, and its place is only rough.", "The lowest plasmon is taken as the first energy at which ε₁ rises through zero with an ε₂ under 2, or under 5 if that zero is sharp. The strongest peak of energy loss can lie far higher. Over 8 eV ε₁ often grazes zero, so the plasmon can be many eV wide, and another zero could have counted. Its energy hasn't been tested against measurement."], "values": {"unscreened_plasma_energy_of_free_electrons_eV": 4.96, "least_unscreened_plasma_energy_over_polarisations_eV": 3.11, "polarisation_of_plasmon_and_onset": "across c", "lowest_plasmon_eV": 13.09, "interband_onset_eV": null, "reflectance_percent": {"450 nm": 31, "550 nm": 28, "633 nm": 38, "650 nm": 41}, "permittivity_at_633_nm": {"ε1": -0.66, "ε2": 5.5}, "dip_in_reflectance": {"wavelength_nm": 550, "reflectance_percent": 28}, "interband_ε2": {"0.5 eV": 38, "0.75 eV": 20, "1 eV": 10, "1.25 eV": 6.9, "1.5 eV": 7.8, "2 eV": 5.1, "3 eV": 5.4, "5 eV": 7.5}, "plasmonic_quality_−ε1/ε2_at_633_nm": 0.12, "colour_CIELAB": {"L*": 62, "a*": 6, "b*": -1, "C*": 6}, "sunlight_absorbed_by_an_opaque_piece_percent": 47, "daylight_through_a_10_nm_film_percent": 53, "width_of_hyperbolic_range_eV": 0.0, "absorption_of_a_small_sphere_in_water_um2_per_um3": {"400 to 700 nm": 25, "700 to 1350 nm": 13}, "mean_interband_ε2_from_800_to_2500_nm": 14}, "structure": {"cell": {"a": 3.914, "c": 11.994}, "sites": [["Ba", "2a", 0, 0, 0], ["Ni", "4d", 0, 0.5, 0.25], ["P", "4e", 0, 0, 0.3393]], "relaxed_in": "r²SCAN", "starting_structure": "a calculated one from the Materials Project"}, "ground_state": {"method": "r²SCAN", "program": "dft", "energy_above_hull_meV_per_atom": 0, "magnetic_order": "none"}, "notes_on_the_results": {"notes": ["The free electrons' plasma energy is 4.96 eV (5.7 across c and 3.1 along c). The plasmon is given for light polarised across c, where the crystal conducts best. That polarisation's ε₁ first rises through zero at 1.94 eV, but with an ε₂ of 6.3 that is too damped to count as a plasmon. The lowest zero that is sharp, or has little loss, is the plasmon at 13.09 eV. By axis, the lowest plasmons are: none under 8 eV (a zero at 1.94 eV is too damped) across c and 2.15 eV along c.", "Up to 8 eV, the mean ε₂ of the transitions between bands has local peaks of 7.4 at 2.5 eV and 8.8 at 4.6 eV. For light polarised across c, the ε₂ of the transitions between bands is already over 1 at 0.3 eV, the lowest energy that is looked at, so no onset is given. A clear window, in which it stays under 1 just above the plasmon, is looked for only where the plasmon lies under 5 eV.", "At 633 nm, by axis, ε is 0.26 + 6.4i across c and −2.5 + 3.6i along c. Depending on the polarisation, it reflects 34% across c and 47% along c, a contrast of 13 points.", "Between 0.5 and 5 eV, a small sphere of it in water absorbs with its most prominent peak at 1.96 eV, where its cross-section for each volume is 34 μm² per μm³ and ε is −2.5 + 3.6i for the polarisation that absorbs most. By 5 eV that cross-section has risen further, to 59. The sphere's plasmon needs ε₁ near −3.5 and a small ε₂.", "From 4.74 eV to 5.38 eV, ε₁ is negative for one polarisation and positive for another, and that is the widest of several such stretches. But to count as hyperbolic it has to be larger in size than ε₂ in both, and no such range is 0.05 eV wide. Within that stretch it comes nearest at 5.00 eV, where ε is −0.69 + 6.0i across c and 4.4 + 11i along c."]}, "run_times": {"this_property": ["r²SCAN single point with independent-particle optics (5 atoms, 800 k-points, 43 empty bands): 6.4 min on 4 vCPUs (AMD EPYC)."]}}